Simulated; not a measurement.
{"formula": "Sr2TaN3", "space_group": "Cmcm", "property": "refractive index and optical absorption", "method": {"name": "r²SCAN by independent particles, moved to HSE06's gap, without excitons, local fields, phonons or spin–orbit coupling", "program": "dft", "known_error": "In our tests on 54 crystals with direct gaps over 1.2 eV, it missed the refractive index measured below the gap by 3% on average, while Abbe numbers were about a quarter too high, and absorption near the edge was often only half the measured."}, "notes": ["The onsets share the error of HSE06's gap. In our tests on 150 semiconductors to which it gave 1 to 4 eV, HSE06 missed the measured gap by 0.3 eV on average, and was up to about 1 eV too narrow in ionic ones.", "Coordinates of k are in the reciprocal axes of the conventional cell.", "The remaining notes are on the crystal's structure and ground state.", "The gap in r²SCAN is typically 20 to 30% too narrow, by our tests."], "caution": "Some of these results are doubtful; see the notes after them.", "structure": {"cell": {"a": 9.955, "b": 6.784, "c": 5.739}, "sites": [["Sr", "8g", 0.1672, 0.1549, 0.25], ["Ta", "4c", 0, 0.5923, 0.25], ["N", "4c", 0, 0.8689, 0.25], ["N", "8e", 0.3605, 0, 0]], "relaxed_in": "r²SCAN", "starting_structure": "a calculated one from the Alexandria database"}, "values": {"refractive_index_at_long_wavelengths": 2.46, "electronic_permittivity": 6.05, "refractive_index_at_589_nm": 2.66, "refractive_index_at_589_nm_by_polarisation": {"along a": 2.57, "along b": 2.55, "along c": 2.84}, "birefringence_at_long_wavelengths": 0.13, "birefringence_at_589_nm": 0.295, "abbe_number": null, "onset_of_direct_absorption_at_1_per_μm_eV": 1.98, "onset_above_band_gap_eV": 0.2, "onset_of_direct_absorption_at_10_per_μm_eV": 2.76, "direct_absorption_at_589_nm_per_μm": 1.2, "efficiency_of_an_ideal_solar_cell_0.5_μm_thick_by_direct_absorption_percent": 20.9}, "ground_state": {"method": "r²SCAN", "program": "dft", "energy_above_hull_meV_per_atom": 50, "magnetic_order": "none"}, "notes_on_the_results": {"notes": ["Every transition is moved up by 0.56 eV, which makes the least direct gap 1.79 eV, as in HSE06. That is also its band gap.", "The transition across r²SCAN's least direct gap, at the zone-boundary point k = (1, 0, 0), is weak: its Kane energy 2|p|²/m is 0.42 eV, as a mean over polarisations (0.00 along a, 0.00 along b and 1.3 along c). The first transition at that point whose mean Kane energy is 1 eV or more lies 0.70 eV higher.", "Some polarisation reaches 1 per μm at 1.81 eV, and at 3.22 eV all of them do, a spread of 1.41 eV. By axis, it is first reached at 2.43 eV along a, 3.22 eV along b and 1.81 eV along c.", "Up to 9 eV, the mean ε₂, smoothed by 0.1 eV, has peaks of 2.2 at 2.9 eV and 8.9 at 7.0 eV.", "Light of 589 nm lies above the direct gap, so the index there is the real part of a complex one, which we haven't tested and which can change fast with the wavelength. The mean index rises by 0.2006 from 656 to 486 nm, for an Abbe number of 8.3, which doesn't count, since the crystal absorbs at or near those wavelengths.", "Sunlight (AM1.5G) offers 20.0 mA/cm² above the band gap of 1.79 eV, of which a film 500 nm thick on a mirror, with no reflection at its front, absorbs 15.3. With only the radiative loss of a perfect absorber with that gap, a film's efficiency would be 20.9%.", "The remaining notes are on the crystal's structure and ground state.", "The crystal lies 50 meV per atom above another structure of this formula, a measured one (COD 1531138) in space group C2/c."]}, "run_times": {"this_property": ["HSE06 single point with band energies (12 atoms, 105 k-points, bands at 2 k-points): 22 s on 16 vCPUs (AMD EPYC).", "r²SCAN single point with independent-particle optics (12 atoms, 105 k-points, 119 bands, k·p interpolation between the k-points): 61 s on 4 vCPUs (Intel Xeon).", "r²SCAN single point with independent-particle optics (12 atoms, 105 k-points, 1 k-point for the optics, 47 empty bands): 20 s on 4 vCPUs (Intel Xeon).", "Together these used 11 vCPU-minutes."]}}